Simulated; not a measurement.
{"formula": "YbCuGe", "space_group": "P6_3/mmc", "property": "electric field gradients and quadrupole couplings", "method": {"name": "r²SCAN", "program": "dft", "known_error": "In our tests on 74 crystals, none a known magnet or with a U, 83 quadrupole couplings lay typically 10% from the measured ones, but small ones can be far off, and in four salts with nearly degenerate d orbitals Fe's Mössbauer splittings were mostly 1.6 to 3 times too large."}, "notes": ["The gradients are for atoms at rest. Vzz is the tensor's principal value of largest size. A coupling is the size of eQVzz/h, for the isotope's tabulated quadrupole moment Q (Stone, IAEA, INDC(NDS)-0833, 2021).", "Spin–orbit coupling is left out, which can move the gradients at and beside Yb. In our tests it moved some heavy elements' by next to nothing, and Bi's in Bi₂Se₃ by over half.", "The gradients are those of the magnetic state, whose order, uneven filling of the orbitals or slight distortion can give a site a gradient or an asymmetry that the structure's symmetry forbids. Where it makes a site's atoms differ, the largest is given. An NQR line leaves out the hyperfine field of that order, which would split it.", "The remaining notes are on the crystal's structure and ground state.", "A real form can lie above another if it is made at high pressure or temperature. DFT can also misrank two forms, as r²SCAN puts rutile above anatase, and hcp Co above bcc.", "r²SCAN binds trivalent Yb too weakly, by about 0.6 eV for each Yb atom beyond its usual error, and divalent YbCl₂ by 0.4, in our tests against measurement. It also puts Yb's filled 4f levels too high, which narrows the gap of a compound of divalent Yb or closes it."], "caution": "Some of these results are doubtful; see the notes after them.", "structure": {"cell": {"a": 4.167, "c": 7.626}, "sites": [["Yb", "2a", 0, 0, 0], ["Cu", "2c", "1/3", "2/3", 0.25], ["Ge", "2d", "1/3", "2/3", 0.75]], "relaxed_in": "r²SCAN", "starting_structure": "a measured one from the Crystallography Open Database"}, "values": {"sites": {"Yb": {"Vzz_1e21_V_per_m2": null}, "Cu": {"Vzz_1e21_V_per_m2": 5.36, "asymmetry": 0.01, "Vzz_axis": "along c", "isotope": "63Cu", "quadrupole_coupling_size_MHz": 28.5, "highest_NQR_line_MHz": 14.3}, "Ge": {"Vzz_1e21_V_per_m2": 2.33, "asymmetry": 0.03, "isotope": "73Ge", "quadrupole_coupling_size_MHz": 11.0, "highest_NQR_line_MHz": 1.84}}}, "ground_state": {"method": "r²SCAN", "program": "dft", "energy_above_hull_meV_per_atom": 16, "magnetic_order": "antiferromagnetic", "kind_of_order_is_decided_in_this_method": false}, "notes_on_the_results": {"notes": ["In 10²¹ V/m², Vzz comes out as −1.94 (asymmetry 0.07) at Yb. That isn't given as a value, since the f shell may be partly filled, and this calculation can't be relied on for which of its orbitals are filled.", "By Löwdin's projections, Cu's d orbitals hold 9.69 electrons, and dxy + dx²−y² − (dxz + dyz)/2 − dz² is −0.07, with z along the axis of Vzz. These counts move charge from anions to cations, so they compare only between sites with like neighbours, and to about 0.03 electron. A positive imbalance makes Vzz more positive, but uneven p orbitals, which aren't counted, often outweigh it.", "At Ge, a coarser mesh of k-points may change the gradient by up to a quarter, or by 0.04 × 10²¹ V/m² where it is small.", "The remaining notes are on the crystal's structure and ground state.", "Its volume ends 6% larger than in the measured structure from which it began, which is beyond the usual error.", "The crystal's relaxation began in space group P6_3mc with 6 atoms in the primitive cell, and ended within 0.03 Å of the higher symmetry of space group P6_3/mmc.", "The crystal lies 16 meV per atom above another structure of this formula, one from Alexandria in space group Pnma.", "The magnetic order is undecided, since the lowest states are too close to rank with confidence. DFT often gives a metal weak moments that the real one lacks, so this one's may not be real.", "Spin–orbit coupling takes the ground state's density of states at the Fermi level from 1.58 to 2.43 per eV per atom. So large a change may come from a sharp peak, and is then unreliable.", "Spin–orbit coupling takes the ground state's largest spin moment from 0.37 to 0.23 μB."]}, "run_times": {"this_property": ["r²SCAN single point with electric field gradients, 2 runs (12 atoms, spin-polarised): 59 s (400 k-points) and 1.8 min (792 k-points) on 16 vCPUs (AMD EPYC).", "r²SCAN single point (12 atoms, 504 k-points, spin-polarised): 81 s on 16 vCPUs (AMD EPYC).", "Together these used 65 vCPU-minutes."]}}